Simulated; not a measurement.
{"formula": "MgMn(OH)2Cl2", "space_group": "P3m1", "property": "refractive index and optical absorption", "method": {"name": "r²SCAN+U+rVV10 by independent particles, moved to HSE06's gap, without excitons, local fields, phonons or spin–orbit coupling", "program": "dft", "known_error": "We have no test on magnets, and in our tests on 54 other crystals with direct gaps over 1.2 eV, it missed the refractive index measured below the gap by 3% on average."}, "notes": ["In a magnet one shift for all transitions is crude, and those within an ion's own shell, which colour many such crystals, are missing. Its magnetic order, with its orbitals, has less symmetry than the given structure, and so adds to any difference between polarisations. Domains, or warmth, would average that part out. Local fields would lower the index and the absorption most for light polarised perpendicular to its layers. In our tests on four layered semiconductors, that index less the one within the layers was 0.2 to 0.6 too high, so a large birefringence may be half the real one, and a small one many times too small or of the wrong sign.", "The onsets share the error of HSE06's gap. We have no test on such salts of divalent manganese, and in our tests on ten ionic halides without moments, to which it gave 4 to 6 eV, HSE06 was 1.1 to 2.6 eV narrower than the measured band gap.", "The remaining notes are on the crystal's structure and ground state.", "In our tests on oxides of divalent Mn or Ni, the gap in r²SCAN with a U was mostly too narrow, by up to 1.8 eV.", "r²SCAN+U+rVV10 can choose the wrong magnetic order, or give one to a crystal that really has none."], "caution": "The crystal's structure or ground state is in some doubt; see the notes after the results.", "values": {"refractive_index_at_long_wavelengths": 1.75, "electronic_permittivity": 3.05, "refractive_index_at_589_nm": 1.77, "refractive_index_at_589_nm_by_polarisation": {"across c": 1.77, "along c": 1.78}, "birefringence_at_long_wavelengths": 0.011, "birefringence_at_589_nm": 0.009, "abbe_number": 49, "onset_of_direct_absorption_at_1_per_μm_eV": 5.62, "onset_above_band_gap_eV": 0.83, "onset_of_direct_absorption_at_10_per_μm_eV": 6.93, "direct_absorption_at_589_nm_per_μm": 0, "efficiency_of_an_ideal_solar_cell_0.5_μm_thick_by_direct_absorption_percent": 0.0}, "structure": {"cell": {"a": 3.425, "c": 10.233}, "sites": [["Mg", "1a", 0, 0, 0], ["Mn", "1b", "1/3", "2/3", 0.4995], ["O", "1c", "2/3", "1/3", 0.0722], ["O", "1c", "2/3", "1/3", 0.5792], ["H", "1c", "2/3", "1/3", 0.1669], ["H", "1c", "2/3", "1/3", 0.674], ["Cl", "1a", 0, 0, 0.3346], ["Cl", "1b", "1/3", "2/3", 0.8404]], "relaxed_in": "r²SCAN+U+rVV10 (U = 1.7 eV on Mn)", "starting_structure": "a calculated one from the Open Quantum Materials Database"}, "ground_state": {"method": "r²SCAN+U+rVV10", "program": "dft", "energy_above_hull_meV_per_atom": 27, "magnetic_order": "antiferromagnetic"}, "notes_on_the_results": {"notes": ["Every transition is moved up by 0.90 eV, which makes the least direct gap 4.80 eV, as in HSE06. That is also its band gap, to within 0.02 eV.", "The transition across r²SCAN+U+rVV10's least direct gap is forbidden or nearly so: its Kane energy 2|p|²/m is under 0.01 eV. The first transition at that point whose mean Kane energy is 1 eV or more lies 1.07 eV higher.", "Direct absorption that is under 1 per μm, but can still matter in a thick piece, begins at the least direct gap of 4.80 eV.", "Some polarisation reaches 1 per μm at 5.57 eV, and at 5.68 eV all of them do, a spread of 0.11 eV. By axis, it is first reached at 5.60 eV across c and 5.68 eV along c.", "Up to 12 eV, the mean ε₂, smoothed by 0.1 eV, has a peak of 4.6 at 10.6 eV.", "The remaining notes are on the crystal's structure and ground state.", "In its magnetic order, a distortion shifts atoms by up to 0.01 Å, which is averaged out in the structure that is given."]}, "run_times": {"this_property": ["HSE06 single point with band energies (32 atoms, 18 k-points, bands at 6 k-points, spin-polarised): 2.4 min on 16 vCPUs (Intel Xeon).", "r²SCAN+U+rVV10 single point with independent-particle optics (32 atoms, 144 k-points, 218 bands, k·p interpolation between the k-points, spin-polarised): 4.6 min on 16 vCPUs (Intel Xeon).", "r²SCAN+U+rVV10 single point with independent-particle optics (32 atoms, 144 k-points, 1 k-point for the optics, 74 empty bands, spin-polarised): 2.6 min on 16 vCPUs (Intel Xeon).", "Together these used 2.6 vCPU-hours."]}}